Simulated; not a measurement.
{"formula": "B6O", "space_group": "R-3m", "property": "point defect", "of": {"defect": "interstitial H"}, "method": {"name": "r²SCAN supercell at one k-point, searched from several starting structures in PBEsol, corrected for its size, and set against HSE06's band edges", "program": "VASP 6.6.1, with our DFT code for the band edges and the permittivity, and pydefect 0.10.1 for the correction", "known_error": "Hydrogen's levels were 0.07 eV from measured ones on average in eight semiconductors; formation energies were 0.5 eV off for Schottky and Frenkel pairs, nearly all in halides, and a like calculation of neutral oxygen vacancies was 0.8 eV off."}, "notes": ["Charges from +1 to −1 were calculated, in a supercell of 112 atoms whose images lie 10.3 Å apart. There, at one mean-value k-point, away from Γ, VASP relaxed 14 defect structures with PBEsol, and then, with r²SCAN, the best at each charge that the defect held. A relaxation stops, often at its first step in the second functional, once it is predicted to gain under 4 meV more in the first or 8 meV in the second, and that gain is counted. One that runs out of steps may have up to 50 meV left. The size correction (after Kumagai and Oba) uses a static permittivity of 6.2 to 6.3 by axis.", "H₂ is taken as no richer than at 1000 K and 1 bar, and all else is at 0 K. Steam and hydrogen's other gaseous compounds are counted only as solids at 0 K, so in a crystal that hydrogen reduces easily the true formation energy is higher.", "Only its likeliest places were calculated, so a lower one may have been missed. Only the nearest neighbours are listed, so longer bonds may be left out. HSE06 often makes so wide a gap too narrow, by a few tenths of an eV or, in the widest, by over 2 eV, so levels may lie further from one edge or both than is given, and one just inside the true gap may be missed. The edges' error also passes into the formation energies of charged states, and of those with a shallow or localised carrier.", "The remaining notes are on the crystal's structure and ground state.", "The gap in r²SCAN is typically 20 to 30% too narrow, by our tests."], "caution": "Some of these results are doubtful; see the notes after them.", "values": {"host_band_gap_eV": 2.81, "stable_charges": [1, 0], "transition_levels": [{"charges": "+1/0", "above_valence_band_eV": 2.7, "below_conduction_band_eV": 0.11, "kind": "shallow donor"}], "formation_energy_with_fermi_level_at_valence_band_top_eV": {"+1": 0.94, "0": 3.63}, "formation_energy_with_fermi_level_in_mid_gap_eV": 2.34, "growth_for_these_energies": {"favours_the_defect": "most", "chemical_potentials_from_elements_at_0_K_eV": {"H": -0.71}, "in_equilibrium_with": ["H₂ gas at 1000 K and 1 bar"]}}, "structure": {"cell": {"a": 5.372, "c": 12.28}, "sites": [["B", "18h", 0.1105, 0.8895, 0.3875], ["B", "18h", 0.1581, 0.8419, 0.1404], ["O", "6c", 0, 0, 0.1218]], "relaxed_in": "r²SCAN", "starting_structure": "a measured one from the Crystallography Open Database"}, "ground_state": {"method": "r²SCAN", "program": "our DFT code", "energy_above_hull_meV_per_atom": 0, "magnetic_order": "none"}, "notes_on_the_results": {"notes": ["Aligned by the mean electrostatic potential, HSE06's valence-band top lies 0.47 eV below r²SCAN's, and its conduction-band bottom 0.22 eV above r²SCAN's, whose gap is 2.12 eV with the supercell's settings. Unless it is said below, a deep level stays put while those edges move, so its depth changes by that edge's shift.", "The level (+1/0) is shallow: no deeper state of its electron was found by a search that began in PBEsol, and a hydrogen-like model with a calculated band mass of 0.33 free-electron masses binds it by roughly 0.11 eV.", "At a charge of +1, it has 2 B at 1.26 Å.", "With the Fermi level at the valence-band top, the formation energy is 7.47 eV at a charge of −1. By these runs that charge is never stable, and in a larger cell the defect may not keep it."]}, "run_times": {"this_property": ["Our DFT code, r²SCAN single point (14 atoms, 108 k-points): 3 s on 4 vCPUs (AMD EPYC 9R45).", "Our DFT code, HSE06 single point with band energies (14 atoms, 108 k-points, bands at 2 k-points): 18 s on 16 vCPUs (AMD EPYC).", "Our DFT code, r²SCAN single point with band energies (14 atoms, 6×6×6 k-mesh, bands at 4 k-points): 3 s on 4 vCPUs (AMD EPYC 9R45).", "Our DFT code, r²SCAN DFPT Γ-point phonons, permittivity and Born charges with their ground state (14 atoms, 175 k-points, further k-points of its own for the field's response): 12 s on 16 vCPUs (AMD EPYC).", "pydefect, finite-size charge corrections, 14 runs: 2 to 4 s each on 4 vCPUs (AMD EPYC), summing to 37 s.", "Its runs, timed or not, include those on the perfect crystal, and any on an element, but not those behind its hull of competing phases."]}}